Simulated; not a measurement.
{"material": "amorphous SiO₂/largely crystalline HfO₂ with an oxide layer of Th, at 10.9×10¹⁴ cations/cm²", "family": "thinner and thicker dipole layers between amorphous silica and largely crystalline hafnia", "design": {"dopant": "Th", "codopant": null, "share": 50, "cations": 12}, "added_cations_1e14_per_cm2": {"Th": 10.88}, "method": "Learned potentials made this structure. NEP89 quenched the two films, and PET-MAD relaxed them, and then, with every mass set to 25 u, melted the middle of the stack at 5000 K, held it at 3200 K for 4.5 ps, cooled it to 1400 K in 9 ps and then to 100 K, and relaxed it. r²SCAN at 500 eV (PAW, Γ point, dipole correction) then relaxed it for up to 12 steps, towards 0.12 eV/Å. Atoms tagged 0 stayed where the potentials put them, and those tagged 2 moved as one body. The undoped stacks' and crystalline oxides' values were calculated beforehand in the DFT code, with the same PAW files. A threshold shift is the vacuum step of a blank, which is the same stack with a layer of HfO₂, less this stack's. The blank's layer has as many cations as this one. What HSE06 adds to the blank is taken from a blank with eight. No cell was tested for whether bonds still join the silica to the hafnia.", "check_against_measurements": "At this dose the method failed its check. With La, Al and Y, mean shifts from the blank were 0.37 V off, where predicting no shift gives 0.29, though the three came out in the measured order. From the stack with no layer, which wasn't the check's zero, they were 0.20 V off. The measured values were interpolated or scaled from other doses, and the other elements and quantities are unchecked at this one. No measured shift was compared for Th.", "limits": "There is no silicon channel, gate metal or fixed charge, and the layer was put at the interface by hand. The potentials have no explicit long-range electrostatics. PET-MAD's energies favour large dipoles more than r²SCAN's do, so it probably exaggerates differences between layers. The slab's free faces can set its gap. The melt's height is fixed by an assumed volume for each oxide, which the added thickness mostly repeats.", "note": "This is one small glass. Its step scatters from glass to glass by 0.6 to 1.2 V, depending on the layer, so only the mean of many is a prediction. A state's shares are as the DFT code divides it among the atoms, and another division would give other shares.", "zero_of_the_shifts": "The blank only adds HfO₂ to HfO₂, which should shift nothing, yet its vacuum step lies 0.41 ± 0.05 V from that of the stack with no layer, for an unknown cause. So the zero of these shifts is unsure by about that much, and those from the blank were mostly more negative than the measured ones.", "threshold_shift_of_all_cells_V": {"mean": -0.515, "standard_error": 0.069, "cells": 127, "mean_from_the_stack_with_no_layer": -0.105}, "r2SCAN": {"vacuum_step_hafnia_less_silica_eV": -1.754, "slab_gap_eV": 3.571, "highest_filled_state_shares": {"Si": 0.01, "O": 0.94, "Hf": 0.0, "Th": 0.05}, "lowest_empty_state_shares": {"Si": 0.0, "O": 0.38, "Hf": 0.62, "Th": 0.0}, "threshold_shift_V": -0.175, "largest_force_left_eV_per_angstrom": 0.682, "dopants": {"Th": {"effective_coordination_number": 5.97, "oxygen_bond_angstrom": 2.361, "share_of_its_oxygens_on_Si": 0.4, "share_of_its_oxygens_on_Hf": 0.52}}, "Si_O_Si_bridges": 39, "oxygens_on_one_Si": 18, "O_O_bonds": 0}, "structure_from_the_learned_potentials": {"cell_angstrom": [10.5, 10.5, 32.0], "elements": "Si Si O O Si O O Si O Si Si Si O O O O Si Si O O O O Si O O O O O Si O Si O O O O O Si O Si O Si O O O O O O O O O Si O Si Si Si Si O Si O O O O O Si Si O O O O O O Si O Hf O Hf O O O O O O O O O Hf O Hf Hf O O O O O O Hf Hf O Hf Hf O O O O O O Hf Hf O Hf Hf Hf O O Hf O Hf O O Hf O Hf O O Hf Hf O Hf O O O O O O Hf O O O O Hf O Hf O O Th O O O O O Th O O Th Th O O O O Th O O Th O O Th O O Th O Th O Th Th Th O O O O O", "tags": "011000010001101000101101010110100101011010111000000101110001111011010101222121111121211212211212111121122221112122212222222212112221112211221111111111111111111111111111111111111111", "positions_angstrom": [[4.136, 7.156, 6.641], [1.881, 1.51, 13.534], [7.832, 3.059, 11.579], [8.192, 3.64, 8.959], [0.783, 10.255, 6.293], [3.46, 0.611, 9.325], [5.888, 6.121, 8.86], [5.19, 3.664, 12.823], [10.328, 5.417, 8.238], [1.398, 2.364, 6.786], [1.23, 7.497, 6.212], [1.002, 7.238, 13.257], [7.803, 7.11, 12.135], [1.045, 3.868, 6.362], [1.466, 6.67, 10.097], [9.166, 0.664, 9.158], [3.33, 0.616, 7.717], [4.938, 7.411, 9.256], [3.217, 5.152, 11.142], [4.761, 0.127, 7.178], [2.233, 9.57, 17.285], [8.414, 4.072, 13.946], [5.347, 4.935, 7.837], [6.135, 8.328, 17.135], [4.253, 4.158, 8.746], [6.81, 2.738, 16.687], [7.31, 9.97, 7.394], [2.445, 7.406, 12.445], [9.104, 6.786, 11.275], [4.71, 5.647, 6.522], [8.812, 3.712, 10.468], [0.608, 2.029, 8.167], [0.932, 1.259, 5.657], [1.063, 0.637, 10.348], [3.703, 7.352, 8.2], [5.635, 5.201, 13.089], [5.804, 9.42, 7.462], [2.566, 2.835, 10.186], [8.27, 2.706, 17.405], [8.168, 1.87, 7.012], [10.475, 1.516, 9.553], [9.794, 10.191, 6.889], [2.69, 1.285, 14.963], [2.314, 4.148, 16.063], [0.854, 8.347, 14.404], [0.265, 6.257, 5.768], [1.03, 7.616, 7.841], [5.348, 8.243, 6.394], [2.071, 10.156, 7.311], [5.714, 8.797, 8.966], [7.937, 3.423, 7.386], [10.132, 2.79, 10.466], [8.584, 0.428, 7.636], [2.554, 1.253, 10.567], [3.769, 3.886, 10.28], [2.783, 6.705, 11.016], [6.418, 3.913, 7.209], [10.377, 4.962, 6.675], [2.784, 7.264, 5.784], [4.182, 7.452, 10.662], [10.298, 7.425, 12.212], [6.238, 2.596, 13.513], [9.642, 2.748, 16.498], [0.256, 6.779, 9.006], [6.014, 8.865, 15.565], [9.229, 5.183, 10.996], [2.973, 2.084, 7.088], [9.468, 7.398, 9.78], [0.846, 8.879, 5.442], [10.489, 5.534, 17.328], [8.918, 4.305, 6.431], [7.862, 2.742, 13.185], [3.528, 0.213, 26.494], [10.148, 7.21, 25.031], [6.014, 1.961, 24.731], [5.998, 7.182, 21.136], [6.012, 5.46, 24.738], [4.481, 5.758, 20.826], [9.509, 3.701, 22.666], [8.463, 3.837, 18.647], [4.192, 3.699, 22.664], [7.542, 5.886, 16.793], [0.763, 8.959, 24.738], [1.392, 3.201, 18.578], [0.761, 5.462, 24.744], [0.799, 7.257, 20.925], [9.559, 5.82, 20.52], [2.235, 1.962, 26.123], [5.945, 0.195, 21.158], [8.777, 3.71, 26.499], [8.738, 1.966, 24.535], [6.822, 6.393, 19.365], [9.935, 0.171, 22.881], [3.49, 1.968, 24.539], [6.952, 2.095, 21.263], [10.148, 3.711, 25.028], [3.306, 1.794, 22.408], [2.148, 0.116, 22.69], [8.635, 5.595, 22.406], [8.527, 1.76, 22.46], [6.013, 8.96, 24.735], [1.968, 9.036, 20.77], [2.119, 7.27, 22.538], [3.489, 8.959, 24.542], [3.526, 3.71, 26.497], [8.735, 5.46, 24.542], [2.234, 5.46, 26.127], [3.294, 8.945, 22.378], [8.391, 1.28, 18.144], [8.588, 8.923, 22.423], [2.234, 8.959, 26.126], [0.74, 0.184, 21.13], [8.777, 0.213, 26.489], [8.775, 7.211, 26.501], [7.483, 8.959, 26.123], [7.39, 7.27, 22.609], [10.151, 0.211, 25.022], [6.336, 3.709, 26.548], [3.485, 5.46, 24.541], [7.485, 1.962, 26.119], [3.525, 7.21, 26.496], [4.901, 0.211, 25.024], [6.338, 0.213, 26.549], [1.085, 3.709, 26.555], [3.291, 5.599, 22.392], [7.483, 5.459, 26.126], [1.28, 7.026, 19.026], [8.765, 5.921, 18.339], [1.088, 0.212, 26.549], [1.085, 7.213, 26.558], [6.335, 7.211, 26.551], [9.904, 8.988, 20.837], [7.379, 0.074, 22.687], [0.488, 0.322, 19.061], [4.897, 3.71, 25.023], [8.737, 8.957, 24.54], [6.101, 0.067, 19.135], [4.663, 7.216, 22.886], [0.763, 1.962, 24.735], [4.898, 7.208, 25.025], [4.666, 0.184, 22.87], [5.667, 6.218, 17.618], [9.941, 7.211, 22.824], [1.621, 2.153, 21.341], [0.664, 7.967, 16.754], [9.189, 7.906, 18.088], [1.314, 5.746, 13.79], [3.942, 3.482, 13.842], [1.059, 2.897, 13.682], [2.847, 1.204, 12.172], [4.765, 2.152, 15.811], [9.572, 1.551, 20.793], [4.099, 7.251, 18.333], [7.402, 6.302, 14.276], [0.141, 3.551, 20.288], [4.95, 3.317, 11.25], [7.296, 8.965, 20.754], [2.47, 6.757, 16.248], [4.424, 1.654, 20.757], [4.306, 9.549, 18.159], [4.741, 4.499, 18.476], [5.278, 7.64, 14.762], [0.059, 4.344, 15.106], [5.246, 10.284, 15.84], [10.146, 10.101, 16.266], [2.477, 5.257, 18.034], [9.46, 6.489, 14.896], [4.728, 8.905, 20.865], [3.596, 5.761, 14.519], [6.91, 4.991, 21.672], [8.568, 9.859, 18.884], [5.038, 5.152, 16.003], [9.478, 9.93, 14.12], [1.326, 1.193, 17.139], [5.611, 3.717, 20.362], [1.686, 5.182, 21.142], [0.734, 0.363, 13.432], [7.492, 8.899, 14.875], [8.515, 1.356, 13.624], [3.646, 1.392, 17.545]]}, "structure_after_r2SCAN": {"cell_angstrom": [10.5, 10.5, 32.0], "elements": "Si Si O O Si O O Si O Si Si Si O O O O Si Si O O O O Si O O O O O Si O Si O O O O O Si O Si O Si O O O O O O O O O Si O Si Si Si Si O Si O O O O O Si Si O O O O O O Si O Hf O Hf O O O O O O O O O Hf O Hf Hf O O O O O O Hf Hf O Hf Hf O O O O O O Hf Hf O Hf Hf Hf O O Hf O Hf O O Hf O Hf O O Hf Hf O Hf O O O O O O Hf O O O O Hf O Hf O O Th O O O O O Th O O Th Th O O O O Th O O Th O O Th O O Th O Th O Th Th Th O O O O O", "tags": "011000010001101000101101010110100101011010111000000101110001111011010101222121111121211212211212111121122221112122212222222212112221112211221111111111111111111111111111111111111111", "positions_angstrom": [[4.136, 7.156, 6.641], [1.812, 0.852, 13.389], [7.816, 2.716, 11.466], [8.192, 3.64, 8.959], [0.783, 10.255, 6.293], [3.46, 0.611, 9.325], [5.888, 6.121, 8.86], [5.196, 3.242, 12.685], [10.328, 5.417, 8.238], [1.398, 2.364, 6.786], [1.23, 7.497, 6.212], [0.982, 6.731, 13.19], [7.838, 7.16, 12.181], [1.045, 3.868, 6.362], [1.494, 6.582, 10.063], [9.166, 0.664, 9.158], [3.33, 0.616, 7.717], [4.938, 7.411, 9.256], [3.329, 5.05, 11.114], [4.761, 0.127, 7.178], [1.978, 8.776, 17.158], [8.43, 3.497, 13.866], [5.347, 4.935, 7.837], [6.318, 7.719, 17.311], [4.253, 4.158, 8.746], [6.632, 1.967, 16.403], [7.31, 9.97, 7.394], [2.448, 7.096, 12.471], [9.037, 6.678, 11.269], [4.71, 5.647, 6.522], [8.744, 3.586, 10.482], [0.608, 2.029, 8.167], [0.932, 1.259, 5.657], [1.027, 0.585, 10.301], [3.703, 7.352, 8.2], [5.682, 4.765, 13.035], [5.804, 9.42, 7.462], [2.536, 2.754, 10.266], [8.095, 1.79, 17.081], [8.168, 1.87, 7.012], [10.472, 1.522, 9.549], [9.794, 10.191, 6.889], [2.646, 0.594, 14.768], [2.132, 2.861, 16.136], [0.885, 7.744, 14.409], [0.265, 6.257, 5.768], [1.03, 7.616, 7.841], [5.348, 8.243, 6.394], [2.071, 10.156, 7.311], [5.714, 8.797, 8.966], [7.937, 3.423, 7.386], [10.153, 2.815, 10.447], [8.584, 0.428, 7.636], [2.53, 1.146, 10.554], [3.787, 3.756, 10.244], [2.814, 6.576, 10.982], [6.418, 3.913, 7.209], [10.377, 4.962, 6.675], [2.784, 7.264, 5.784], [4.165, 7.418, 10.659], [10.308, 7.149, 12.176], [6.19, 2.133, 13.334], [9.498, 1.954, 16.214], [0.256, 6.779, 9.006], [6.048, 8.107, 15.723], [8.96, 5.061, 11.121], [2.973, 2.084, 7.088], [9.443, 7.307, 9.799], [0.846, 8.879, 5.442], [10.248, 4.562, 17.201], [8.918, 4.305, 6.431], [7.823, 2.216, 13.04], [3.08, -0.875, 26.225], [9.7, 6.122, 24.762], [5.566, 0.873, 24.462], [5.59, 6.113, 20.799], [5.564, 4.372, 24.469], [3.997, 4.676, 20.431], [9.038, 2.626, 22.377], [8.236, 2.854, 18.39], [3.77, 2.646, 22.409], [7.367, 5.07, 16.472], [0.315, 7.871, 24.469], [1.246, 2.395, 18.532], [0.312, 4.373, 24.475], [0.403, 6.212, 20.686], [9.172, 4.789, 20.258], [1.787, 0.873, 25.854], [5.528, -0.849, 21.018], [8.329, 2.621, 26.23], [8.289, 0.878, 24.266], [6.514, 5.42, 19.06], [9.499, -0.9, 22.65], [3.042, 0.88, 24.27], [6.417, 1.115, 21.246], [9.7, 2.623, 24.759], [2.84, 0.76, 22.169], [1.733, -0.951, 22.441], [8.194, 4.531, 22.102], [8.096, 0.698, 22.21], [5.565, 7.872, 24.466], [1.538, 8.0, 20.544], [1.711, 6.216, 22.288], [3.041, 7.871, 24.273], [3.078, 2.622, 26.228], [8.287, 4.372, 24.273], [1.786, 4.371, 25.858], [2.878, 7.886, 22.096], [8.216, 0.298, 17.693], [8.183, 7.861, 22.137], [1.786, 7.871, 25.857], [0.33, -0.859, 20.894], [8.329, -0.875, 26.22], [8.327, 6.122, 26.232], [7.035, 7.871, 25.854], [6.972, 6.207, 22.288], [9.703, -0.877, 24.753], [5.887, 2.621, 26.28], [3.037, 4.372, 24.272], [7.037, 0.873, 25.85], [3.077, 6.122, 26.227], [4.453, -0.877, 24.755], [5.89, -0.876, 26.28], [0.637, 2.621, 26.286], [2.869, 4.525, 22.085], [7.035, 4.371, 25.857], [1.082, 6.058, 18.845], [8.533, 4.978, 18.119], [0.64, -0.876, 26.28], [0.637, 6.124, 26.289], [5.887, 6.123, 26.282], [9.503, 7.966, 20.56], [6.962, -1.008, 22.477], [0.486, -0.182, 19.001], [4.449, 2.622, 24.754], [8.289, 7.869, 24.272], [5.856, -0.634, 19.041], [4.251, 6.111, 22.576], [0.315, 0.874, 24.466], [4.45, 6.12, 24.756], [4.222, -0.88, 22.649], [5.482, 5.382, 17.265], [9.504, 6.139, 22.567], [1.077, 1.184, 21.356], [0.431, 7.16, 16.612], [9.014, 6.96, 17.967], [1.263, 5.16, 13.439], [3.832, 3.108, 13.553], [0.967, 2.228, 13.52], [2.868, 0.798, 12.083], [4.387, 1.864, 15.81], [9.01, 0.379, 20.498], [3.947, 6.426, 17.881], [7.527, 5.747, 14.148], [-0.253, 2.404, 20.013], [4.991, 3.068, 11.083], [6.852, 7.944, 20.499], [2.035, 5.598, 15.98], [3.933, 0.581, 20.511], [4.031, 8.842, 17.947], [4.593, 3.471, 18.111], [5.377, 6.656, 15.222], [0.109, 3.651, 14.986], [5.0, 9.316, 15.837], [10.003, 9.322, 16.056], [2.303, 4.352, 17.95], [9.552, 5.912, 14.843], [4.325, 7.895, 20.594], [3.528, 5.297, 14.244], [6.465, 3.983, 21.299], [7.984, 8.892, 18.599], [4.581, 4.197, 15.81], [9.39, 9.321, 13.92], [1.153, 0.49, 16.954], [5.201, 2.599, 20.06], [1.245, 4.151, 20.902], [0.706, -0.319, 13.192], [7.418, 8.192, 14.874], [8.45, 0.788, 13.359], [3.45, 0.582, 17.435]]}, "run_times": ["melt and quench of 2 cells with the learned potential PET-MAD, 64 runs (180 atoms): 2,198 to 5,347 s each on 4 vCPUs (AMD EPYC, Intel Xeon).", "r²SCAN relaxation, 127 runs (180 atoms): 214 to 1,680 s each on 16 vCPUs (AMD EPYC, Intel Xeon).", "HSE06 single point, 4 runs (180 atoms): 546 to 1,137 s each on 16 vCPUs (AMD EPYC, Intel Xeon)."]}